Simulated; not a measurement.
{"formula": "BaAg4Si2", "space_group": "Cmmm", "property": "optical response and colour of a metal", "method": {"name": "r²SCAN", "program": "dft", "known_error": "In our tests on 21 metals, its reflectance near 633 nm missed the measured one by 4 percentage points in the median, but by 19 to 28 in copper, TiN and AuAl₂, and in an earlier test by 38 in VN."}, "notes": ["The spectrum is that of independent particles, without local fields or spin–orbit coupling. The free electrons' damping isn't calculated, but taken as 0.1 eV. The transitions between bands are smeared by 0.1 eV, and their lifetimes, which would smooth peaks and dips, are left out.", "A reflectance is a flat surface's at normal incidence, and the colour is that of its mirror reflection in daylight. They and ε are means over polarisations. The film is free-standing and has that mean ε, and the sunlight is AM1.5G. The sphere is far smaller than the wavelength, and a value for a range is a mean over photon energy.", "r²SCAN puts the filled d bands of Ag too high, so any transitions from them begin too low, in a true metal by some tenths of an eV.", "The lowest plasmon is taken as the first energy at which ε₁ rises through zero with an ε₂ under 2, or under 5 if that zero is sharp. The strongest peak of energy loss can lie far higher. Over 8 eV ε₁ often grazes zero, so the plasmon can be many eV wide, and another zero could have counted. Its energy hasn't been tested against measurement."], "values": {"unscreened_plasma_energy_of_free_electrons_eV": 5.32, "least_unscreened_plasma_energy_over_polarisations_eV": 4.66, "polarisation_of_plasmon_and_onset": "along b", "lowest_plasmon_eV": 9.8, "interband_onset_eV": null, "reflectance_percent": {"450 nm": 46, "550 nm": 52, "633 nm": 51, "650 nm": 51}, "permittivity_at_633_nm": {"ε1": -1.3, "ε2": 12}, "interband_ε2": {"0.5 eV": 45, "0.75 eV": 23, "1 eV": 15, "1.25 eV": 11, "1.5 eV": 11, "2 eV": 12, "3 eV": 9.2, "5 eV": 5.5}, "plasmonic_quality_−ε1/ε2_at_633_nm": 0.11, "colour_CIELAB": {"L*": 77, "a*": -2, "b*": 5, "C*": 6}, "sunlight_absorbed_by_an_opaque_piece_percent": 42, "daylight_through_a_10_nm_film_percent": 36, "width_of_hyperbolic_range_eV": 0.0, "absorption_of_a_small_sphere_in_water_um2_per_um3": {"400 to 700 nm": 22, "700 to 1350 nm": 9.0}, "mean_interband_ε2_from_800_to_2500_nm": 18}, "structure": {"cell": {"a": 4.581, "b": 13.627, "c": 4.599}, "sites": [["Ba", "2a", 0, 0, 0], ["Ag", "4i", 0, 0.3164, 0], ["Ag", "4j", 0, 0.1856, 0.5], ["Si", "4j", 0, 0.4103, 0.5]], "relaxed_in": "r²SCAN", "starting_structure": "a calculated one from the Alexandria database"}, "ground_state": {"method": "r²SCAN", "program": "dft", "energy_above_hull_meV_per_atom": 58, "magnetic_order": "none"}, "notes_on_the_results": {"notes": ["The free electrons' plasma energy is 5.32 eV (4.7 along a, 6.2 along b and 5.0 along c). The plasmon is given for light polarised along b, where the crystal conducts best. That polarisation's ε₁ first rises through zero at 8.00 eV, but with an ε₂ of 2.5 that is too damped to count as a plasmon. With such a loss a zero counts only if its width is under a fifth of its energy, and this one's width is 5.17 eV. The lowest zero that is sharp, or has little loss, is the plasmon at 9.80 eV.", "For light polarised along b, the ε₂ of the transitions between bands is already over 1 at 0.3 eV, the lowest energy that is looked at, so no onset is given. A clear window, in which it stays under 1 just above the plasmon, is looked for only where the plasmon lies under 5 eV.", "At 633 nm, by axis, ε is 4.2 + 16i along a, −12 + 11i along b and 3.9 + 10i along c. Depending on the polarisation, it reflects 46% along a, 71% along b and 37% along c, a contrast of 34 points.", "The absorption of a small sphere of it in water has no strong, clear peak between 0.5 and 5 eV, but rises to 89 μm² per μm³ by 5 eV. The sphere's plasmon needs ε₁ near −3.5 and a small ε₂.", "From 1.32 eV to 4.16 eV, ε₁ is negative for one polarisation and positive for another. But to count as hyperbolic it has to be larger in size than ε₂ in both, and no such range is 0.05 eV wide. Within that stretch it comes nearest at 1.76 eV, where ε is 5.7 + 13i along a, −14 + 12i along b and 2.5 + 8.5i along c."]}, "run_times": {"this_property": ["r²SCAN single point with independent-particle optics (7 atoms, 400 k-points, 100-point k-mesh for the optics, 96 bands, k·p interpolation between the k-points): 42 s on 4 vCPUs (AMD EPYC)."]}}